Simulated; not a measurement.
{"material": "amorphous Al₀.₈Sm₀.₂O₁.₅ on GaN", "family": "amorphous insulators on GaN and silicon carbide", "design": {"channel": "GaN", "host": "Al", "guest": "Sm", "share": 0.2, "nitrogen": 0}, "what": "one periodic stack of amorphous Al₀.₈Sm₀.₂O₁.₅ and GaN(0001), with two interfaces", "formula": "Al40Ga120Sm10H18N120O84", "method": "Quenched from the melt with the learned potential PET-MAD, and partly relaxed in r²SCAN (our DFT code) with the channel's inner planes held. The barriers use this stack's line-up, HSE06 edges for the channel, and dielectric-dependent PBE0 edges for the vibrating glass. The channel is two mirrored halves, whose backs are capped with hydrogen and face each other across a gap.", "check_against_measurements": {"summary": "Barriers for holes were compared with 18 photoemission values from three groups, mostly of simple oxides on GaN. A change of insulator within one group's values was 0.63 eV off, against 1.03 eV for predicting no change, but among the metal oxides alone it was hardly better than predicting no change. Barriers for electrons failed the same check (1.6 eV off, no better than no change), and oxynitrides, the interface's own dipole and the other properties are unchecked.", "properties": {"barrier for holes": {"bar": "missed, with an error in a change of 0.63 eV, where 0.5 was allowed and predicting no change gives 1.03", "least_change_taken_as_resolved": "0.65 eV"}}, "failed": {"barrier for electrons": "an error in a change of 1.63 eV, against a bar of 0.50 and 1.60 for predicting no change"}}, "known_limit": "Against 12 measured cases on GaN and SiC, ten of this method's conduction edges were within about 0.8 eV, as often high as low. MgO's was about 3 eV too low, and that of an oxide of Al and Ti 1.5 eV too high. So a change in the barrier for electrons between insulators was no better than predicting none. Where our DFT code holds a lanthanide's 4f shell in the core, it uses pslibrary's PAW files with an added f projector. That projector was set by agreement with VASP, so a repeat in VASP isn't wholly independent.", "caveats": ["The learned potential treated Sm as Y. DFT has Sm with its 4f shell in the core, so the edges leave out any 4f levels.", "By our own rule, a cell is partly crystallised if its cations' strongest Bragg peak is over half a perfect crystal's. Glassy ones have 0.15 to 0.4 of it, and some lie between.", "The hybrid's gaps of these glasses can miss those of real films by about 2 eV either way. Silica's is 9.9 eV against a measured 8.9 (Afanas'ev and Stesmans, 2000), and MgO's barriers on GaN are 2.3 eV for holes and 0.1 for electrons, against a measured 1.2 and 2.8 (Supardan and colleagues, 2019)."], "against_photoemission": "This very pair wasn't compared. In the check's Al₂O₃ on GaN, the insulator's conduction edge over the channel's valence edge is 0.13 eV above the median of 3 series of measurements (whose values span 0.8 eV), and the barrier for holes is within 0.1 eV of the median of 2 series of measurements (whose values span 0.8 eV). This design may miss by another amount.", "quench_ps": 13.8, "partly_crystallised": false, "strongest_bragg_peak_of_the_cations": 0.201, "barriers_ev": {"electrons": 2.414, "holes": 1.198}, "r2scan_gap_at_one_k_point_ev": 2.176, "largest_force_left_ev_angstrom": 0.093, "structure_from_learned_potential": {"lattice_angstrom": [[9.567, 5.524, 0.0], [-9.567, 5.524, 0.0], [0.0, 0.0, 45.721]], "sites_fractional": [["Ga", 0.9949, 0.4943, 0.6114], ["Ga", 0.1633, 0.8344, 0.6117], ["Ga", 0.9971, 0.9993, 0.6117], ["Ga", 0.1624, 0.3298, 0.612], ["Ga", 0.3303, 0.664, 0.6153], ["Ga", 0.3294, 0.1653, 0.6127], ["Ga", 0.5013, 0.4977, 0.6128], ["Ga", 0.6606, 0.8227, 0.6151], ["Ga", 0.4919, 0.9913, 0.6142], ["Ga", 0.6602, 0.3209, 0.6149], ["Ga", 0.8309, 0.6609, 0.615], ["Ga", 0.8291, 0.1609, 0.6105], ["N", 0.1629, 0.6649, 0.6002], ["N", 0.3309, 0.9984, 0.599], ["N", 0.1642, 0.165, 0.5979], ["N", 0.3321, 0.4991, 0.6005], ["N", 0.4962, 0.8281, 0.6004], ["N", 0.499, 0.3276, 0.5997], ["N", 0.6688, 0.6632, 0.5991], ["N", 0.8265, 0.9912, 0.5995], ["N", 0.6588, 0.1565, 0.5992], ["N", 0.825, 0.4923, 0.6002], ["N", 0.9945, 0.8291, 0.5999], ["N", 0.9968, 0.3308, 0.5977], ["Ga", 0.1669, 0.6665, 0.5569], ["Ga", 0.3338, 0.0003, 0.5565], ["Ga", 0.1668, 0.1668, 0.556], ["Ga", 0.3336, 0.5005, 0.5572], ["Ga", 0.4999, 0.8328, 0.5575], ["Ga", 0.5004, 0.3326, 0.557], ["Ga", 0.6676, 0.6668, 0.5569], ["Ga", 0.8319, 0.998, 0.5567], ["Ga", 0.665, 0.1655, 0.5566], ["Ga", 0.8313, 0.499, 0.5572], ["Ga", 0.9987, 0.8323, 0.5567], ["Ga", 0.0, 0.3332, 0.5558], ["N", 0.0, 0.5, 0.5429], ["N", 0.1667, 0.8333, 0.5429], ["N", 0.0, 0.0, 0.5429], ["N", 0.1667, 0.3333, 0.5429], ["N", 0.3333, 0.6667, 0.5429], ["N", 0.3333, 0.1667, 0.5429], ["N", 0.5, 0.5, 0.5429], ["N", 0.6667, 0.8333, 0.5429], ["N", 0.5, 0.0, 0.5429], ["N", 0.6667, 0.3333, 0.5429], ["N", 0.8333, 0.6667, 0.5429], ["N", 0.8333, 0.1667, 0.5429], ["Ga", 0.0, 0.5, 0.5001], ["Ga", 0.1667, 0.8333, 0.5001], ["Ga", 0.0, 0.0, 0.5001], ["Ga", 0.1667, 0.3333, 0.5001], ["Ga", 0.3333, 0.6667, 0.5001], ["Ga", 0.3333, 0.1667, 0.5001], ["Ga", 0.5, 0.5, 0.5001], ["Ga", 0.6667, 0.8333, 0.5001], ["Ga", 0.5, 0.0, 0.5001], ["Ga", 0.6667, 0.3333, 0.5001], ["Ga", 0.8333, 0.6667, 0.5001], ["Ga", 0.8333, 0.1667, 0.5001], ["N", 0.1667, 0.6667, 0.4861], ["N", 0.3333, 1.0, 0.4861], ["N", 0.1667, 0.1667, 0.4861], ["N", 0.3333, 0.5, 0.4861], ["N", 0.5, 0.8333, 0.4861], ["N", 0.5, 0.3333, 0.4861], ["N", 0.6667, 0.6667, 0.4861], ["N", 0.8333, 1.0, 0.4861], ["N", 0.6667, 0.1667, 0.4861], ["N", 0.8333, 0.5, 0.4861], ["N", 0.0, 0.8333, 0.4861], ["N", 1.0, 0.3333, 0.4861], ["Ga", 0.1667, 0.6667, 0.4433], ["Ga", 0.3333, 1.0, 0.4433], ["Ga", 0.1667, 0.1667, 0.4433], ["Ga", 0.3333, 0.5, 0.4433], ["Ga", 0.5, 0.8333, 0.4433], ["Ga", 0.5, 0.3333, 0.4433], ["Ga", 0.6667, 0.6667, 0.4433], ["Ga", 0.8333, 1.0, 0.4433], ["Ga", 0.6667, 0.1667, 0.4433], ["Ga", 0.8333, 0.5, 0.4433], ["Ga", 0.0, 0.8333, 0.4433], ["Ga", 1.0, 0.3333, 0.4433], ["N", 0.0, 0.5, 0.4293], ["N", 0.1667, 0.8333, 0.4293], ["N", 0.0, 0.0, 0.4293], ["N", 0.1667, 0.3333, 0.4293], ["N", 0.3333, 0.6667, 0.4293], ["N", 0.3333, 0.1667, 0.4293], ["N", 0.5, 0.5, 0.4293], ["N", 0.6667, 0.8333, 0.4293], ["N", 0.5, 0.0, 0.4293], ["N", 0.6667, 0.3333, 0.4293], ["N", 0.8333, 0.6667, 0.4293], ["N", 0.8333, 0.1667, 0.4293], ["Ga", 0.0, 0.5, 0.3865], ["Ga", 0.1667, 0.8333, 0.3865], ["Ga", 0.0, 0.0, 0.3865], ["Ga", 0.1667, 0.3333, 0.3865], ["Ga", 0.3333, 0.6667, 0.3865], ["Ga", 0.3333, 0.1667, 0.3865], ["Ga", 0.5, 0.5, 0.3865], ["Ga", 0.6667, 0.8333, 0.3865], ["Ga", 0.5, 0.0, 0.3865], ["Ga", 0.6667, 0.3333, 0.3865], ["Ga", 0.8333, 0.6667, 0.3865], ["Ga", 0.8333, 0.1667, 0.3865], ["N", 0.1667, 0.6667, 0.3725], ["N", 0.3333, 1.0, 0.3725], ["N", 0.1667, 0.1667, 0.3725], ["N", 0.3333, 0.5, 0.3725], ["N", 0.5, 0.8333, 0.3725], ["N", 0.5, 0.3333, 0.3725], ["N", 0.6667, 0.6667, 0.3725], ["N", 0.8333, 1.0, 0.3725], ["N", 0.6667, 0.1667, 0.3725], ["N", 0.8333, 0.5, 0.3725], ["N", 0.0, 0.8333, 0.3725], ["N", 1.0, 0.3333, 0.3725], ["H", 0.3333, 1.0, 0.3501], ["H", 0.1667, 0.1667, 0.3501], ["H", 0.3333, 0.5, 0.3501], ["H", 0.5, 0.8333, 0.3501], ["H", 0.6667, 0.6667, 0.3501], ["H", 0.6667, 0.1667, 0.3501], ["H", 0.8333, 0.5, 0.3501], ["H", 0.0, 0.8333, 0.3501], ["H", 1.0, 0.3333, 0.3501], ["Ga", 0.0087, 0.5038, 0.0016], ["Ga", 0.1758, 0.8326, 0.0005], ["Ga", 0.0043, 0.0033, 0.9997], ["Ga", 0.1717, 0.3339, 0.0019], ["Ga", 0.336, 0.664, 0.9987], ["Ga", 0.3405, 0.1673, 0.0027], ["Ga", 0.5045, 0.5006, 0.0018], ["Ga", 0.6714, 0.839, 0.9978], ["Ga", 0.5076, 0.9976, 0.0014], ["Ga", 0.6743, 0.3332, 0.0026], ["Ga", 0.8392, 0.6664, 0.9989], ["Ga", 0.8409, 0.1711, 0.0005], ["N", 0.1757, 0.6687, 0.0152], ["N", 0.3414, 0.0016, 0.0152], ["N", 0.1725, 0.1669, 0.0143], ["N", 0.3378, 0.4999, 0.0146], ["N", 0.5026, 0.8288, 0.0137], ["N", 0.5076, 0.3356, 0.0151], ["N", 0.6727, 0.6707, 0.0122], ["N", 0.8377, 0.0029, 0.0141], ["N", 0.6731, 0.166, 0.0146], ["N", 0.8381, 0.5018, 0.0147], ["N", 0.0062, 0.8355, 0.0126], ["N", 0.0062, 0.3352, 0.0149], ["Ga", 0.1685, 0.6672, 0.0572], ["Ga", 0.3342, 0.9996, 0.0573], ["Ga", 0.1669, 0.1663, 0.0571], ["Ga", 0.3337, 0.5007, 0.0571], ["Ga", 0.5001, 0.8319, 0.0565], ["Ga", 0.501, 0.3338, 0.0576], ["Ga", 0.6682, 0.6682, 0.056], ["Ga", 0.8335, 0.0001, 0.0566], ["Ga", 0.6675, 0.1662, 0.0573], ["Ga", 0.8343, 0.501, 0.0571], ["Ga", 0.001, 0.8337, 0.0561], ["Ga", 0.0004, 0.3335, 0.0573], ["N", 0.0, 0.5, 0.0708], ["N", 0.1667, 0.8333, 0.0708], ["N", 0.0, 0.0, 0.0708], ["N", 0.1667, 0.3333, 0.0708], ["N", 0.3333, 0.6667, 0.0708], ["N", 0.3333, 0.1667, 0.0708], ["N", 0.5, 0.5, 0.0708], ["N", 0.6667, 0.8333, 0.0708], ["N", 0.5, 0.0, 0.0708], ["N", 0.6667, 0.3333, 0.0708], ["N", 0.8333, 0.6667, 0.0708], ["N", 0.8333, 0.1667, 0.0708], ["Ga", 0.0, 0.5, 0.1136], ["Ga", 0.1667, 0.8333, 0.1136], ["Ga", 0.0, 0.0, 0.1136], ["Ga", 0.1667, 0.3333, 0.1136], ["Ga", 0.3333, 0.6667, 0.1136], ["Ga", 0.3333, 0.1667, 0.1136], ["Ga", 0.5, 0.5, 0.1136], ["Ga", 0.6667, 0.8333, 0.1136], ["Ga", 0.5, 0.0, 0.1136], ["Ga", 0.6667, 0.3333, 0.1136], ["Ga", 0.8333, 0.6667, 0.1136], ["Ga", 0.8333, 0.1667, 0.1136], ["N", 0.1667, 0.6667, 0.1276], ["N", 0.3333, 1.0, 0.1276], ["N", 0.1667, 0.1667, 0.1276], ["N", 0.3333, 0.5, 0.1276], ["N", 0.5, 0.8333, 0.1276], ["N", 0.5, 0.3333, 0.1276], ["N", 0.6667, 0.6667, 0.1276], ["N", 0.8333, 1.0, 0.1276], ["N", 0.6667, 0.1667, 0.1276], ["N", 0.8333, 0.5, 0.1276], ["N", 0.0, 0.8333, 0.1276], ["N", 1.0, 0.3333, 0.1276], ["Ga", 0.1667, 0.6667, 0.1704], ["Ga", 0.3333, 1.0, 0.1704], ["Ga", 0.1667, 0.1667, 0.1704], ["Ga", 0.3333, 0.5, 0.1704], ["Ga", 0.5, 0.8333, 0.1704], ["Ga", 0.5, 0.3333, 0.1704], ["Ga", 0.6667, 0.6667, 0.1704], ["Ga", 0.8333, 1.0, 0.1704], ["Ga", 0.6667, 0.1667, 0.1704], ["Ga", 0.8333, 0.5, 0.1704], ["Ga", 0.0, 0.8333, 0.1704], ["Ga", 1.0, 0.3333, 0.1704], ["N", 0.0, 0.5, 0.1844], ["N", 0.1667, 0.8333, 0.1844], ["N", 0.0, 0.0, 0.1844], ["N", 0.1667, 0.3333, 0.1844], ["N", 0.3333, 0.6667, 0.1844], ["N", 0.3333, 0.1667, 0.1844], ["N", 0.5, 0.5, 0.1844], ["N", 0.6667, 0.8333, 0.1844], ["N", 0.5, 0.0, 0.1844], ["N", 0.6667, 0.3333, 0.1844], ["N", 0.8333, 0.6667, 0.1844], ["N", 0.8333, 0.1667, 0.1844], ["Ga", 0.0, 0.5, 0.2272], ["Ga", 0.1667, 0.8333, 0.2272], ["Ga", 0.0, 0.0, 0.2272], ["Ga", 0.1667, 0.3333, 0.2272], ["Ga", 0.3333, 0.6667, 0.2272], ["Ga", 0.3333, 0.1667, 0.2272], ["Ga", 0.5, 0.5, 0.2272], ["Ga", 0.6667, 0.8333, 0.2272], ["Ga", 0.5, 0.0, 0.2272], ["Ga", 0.6667, 0.3333, 0.2272], ["Ga", 0.8333, 0.6667, 0.2272], ["Ga", 0.8333, 0.1667, 0.2272], ["N", 0.1667, 0.6667, 0.2412], ["N", 0.3333, 1.0, 0.2412], ["N", 0.1667, 0.1667, 0.2412], ["N", 0.3333, 0.5, 0.2412], ["N", 0.5, 0.8333, 0.2412], ["N", 0.5, 0.3333, 0.2412], ["N", 0.6667, 0.6667, 0.2412], ["N", 0.8333, 1.0, 0.2412], ["N", 0.6667, 0.1667, 0.2412], ["N", 0.8333, 0.5, 0.2412], ["N", 0.0, 0.8333, 0.2412], ["N", 1.0, 0.3333, 0.2412], ["H", 0.3333, 1.0, 0.2635], ["H", 0.1667, 0.1667, 0.2635], ["H", 0.3333, 0.5, 0.2635], ["H", 0.5, 0.8333, 0.2635], ["H", 0.6667, 0.6667, 0.2635], ["H", 0.6667, 0.1667, 0.2635], ["H", 0.8333, 0.5, 0.2635], ["H", 0.0, 0.8333, 0.2635], ["H", 1.0, 0.3333, 0.2635], ["O", 0.3602, 0.614, 0.853], ["O", 0.0508, 0.1441, 0.756], ["O", 0.423, 0.0003, 0.7766], ["O", 0.6495, 0.6736, 0.9062], ["O", 0.7685, 0.9571, 0.9057], ["O", 0.6642, 0.0681, 0.6972], ["Al", 0.0982, 0.1236, 0.7204], ["O", 0.6821, 0.1292, 0.9153], ["O", 0.3561, 0.4742, 0.9073], ["O", 0.8374, 0.6544, 0.6576], ["Al", 0.3651, 0.011, 0.9491], ["O", 0.2183, 0.5561, 0.7342], ["O", 0.9316, 0.066, 0.8548], ["O", 0.3141, 0.1589, 0.653], ["Al", 0.0828, 0.7872, 0.881], ["Al", 0.6085, 0.7523, 0.7768], ["Al", 0.7682, 0.7388, 0.7364], ["O", 0.4134, 0.5666, 0.7012], ["Al", 0.0138, 0.1905, 0.9452], ["O", 0.3068, 0.6746, 0.6556], ["O", 0.8491, 0.6656, 0.958], ["O", 0.5151, 0.997, 0.9605], ["Al", 0.0231, 0.7016, 0.8279], ["O", 0.167, 0.8615, 0.6533], ["O", 0.1474, 0.6367, 0.8194], ["Al", 0.5293, 0.4986, 0.8979], ["O", 0.4896, 0.7432, 0.7492], ["Al", 0.9647, 0.475, 0.885], ["O", 0.633, 0.2777, 0.8582], ["O", 0.8689, 0.6535, 0.7347], ["O", 0.5447, 0.6084, 0.8034], ["O", 0.6677, 0.325, 0.9613], ["Al", 0.241, 0.4617, 0.877], ["O", 0.469, 0.1701, 0.7027], ["O", 0.3525, 0.844, 0.7071], ["O", 0.3604, 0.1526, 0.8548], ["O", 0.7029, 0.0642, 0.8574], ["Sm", 0.5475, 0.8103, 0.6958], ["O", 0.0135, 0.1836, 0.908], ["O", 0.0228, 0.5306, 0.9631], ["O", 0.867, 0.21, 0.9594], ["Al", 0.7698, 0.2765, 0.9374], ["Al", 0.9394, 0.5909, 0.6771], ["O", 0.6485, 0.1511, 0.8098], ["O", 0.6252, 0.8893, 0.8018], ["Al", 0.2077, 0.2541, 0.7779], ["O", 0.9755, 0.4985, 0.7673], ["O", 0.1391, 0.318, 0.6517], ["Al", 0.8396, 0.32, 0.6699], ["Sm", 0.2994, 0.0632, 0.8083], ["Al", 0.984, 0.6635, 0.7638], ["O", 0.3774, 0.1674, 0.9622], ["O", 0.8012, 0.1418, 0.7511], ["O", 0.0251, 0.9021, 0.8959], ["O", 0.0208, 0.0276, 0.6521], ["Al", 0.6269, 0.8066, 0.8903], ["Al", 0.52, 0.6233, 0.8397], ["O", 0.6351, 0.7739, 0.6538], ["O", 0.3595, 0.4164, 0.763], ["O", 0.1184, 0.3536, 0.7982], ["O", 0.8868, 0.3693, 0.8165], ["Sm", 0.2625, 0.7287, 0.9226], ["Al", 0.0475, 0.214, 0.8261], ["Al", 0.8298, 0.1419, 0.7138], ["Al", 0.7561, 0.9698, 0.833], ["Al", 0.7288, 0.4783, 0.7241], ["Al", 0.5153, 0.3282, 0.9479], ["O", 0.1669, 0.309, 0.857], ["O", 0.8489, 0.1732, 0.6502], ["Al", 0.2938, 0.7324, 0.844], ["O", 0.5289, 0.494, 0.6515], ["O", 0.2481, 0.7856, 0.8761], ["O", 0.9332, 0.0681, 0.7025], ["O", 0.9523, 0.298, 0.6953], ["O", 0.8817, 0.0937, 0.8063], ["Al", 0.0525, 0.4707, 0.7994], ["O", 0.8276, 0.4399, 0.6988], ["O", 0.8542, 0.4332, 0.9172], ["O", 0.9659, 0.4794, 0.6517], ["O", 0.4129, 0.9051, 0.8321], ["O", 0.4535, 0.965, 0.6554], ["Al", 0.5099, 0.3203, 0.8451], ["Al", 0.6275, 0.963, 0.9341], ["Al", 0.9911, 0.1656, 0.6678], ["O", 0.3382, 0.6285, 0.9586], ["O", 0.1551, 0.0114, 0.7055], ["O", 0.8933, 0.3018, 0.871], ["Al", 0.5326, 0.4551, 0.7782], ["O", 0.6252, 0.5019, 0.7001], ["Al", 0.5272, 0.9767, 0.8017], ["O", 0.1151, 0.8757, 0.8428], ["O", 0.0511, 0.6977, 0.9154], ["O", 0.6873, 0.8738, 0.9584], ["O", 0.6651, 0.2663, 0.655], ["Al", 0.207, 0.704, 0.7269], ["O", 0.5201, 0.4809, 0.8591], ["O", 0.9961, 0.0319, 0.9599], ["O", 0.1527, 0.7867, 0.7511], ["O", 0.1603, 0.1522, 0.813], ["O", 0.6231, 0.6116, 0.7555], ["O", 0.7922, 0.8729, 0.7614], ["Sm", 0.8645, 0.8466, 0.9297], ["Sm", 0.3305, 0.0202, 0.7364], ["Al", 0.2788, 0.8077, 0.6708], ["O", 0.2101, 0.2859, 0.7048], ["Al", 0.3826, 0.5623, 0.74], ["O", 0.173, 0.3302, 0.9602], ["Al", 0.3299, 0.4745, 0.9458], ["O", 0.645, 0.3882, 0.7563], ["O", 0.6516, 0.7941, 0.8525], ["Al", 0.7595, 0.2459, 0.8418], ["Sm", 0.4178, 0.3385, 0.6869], ["O", 0.5013, 0.8398, 0.9071], ["O", 0.1387, 0.5183, 0.8949], ["Sm", 0.7612, 0.2957, 0.7754], ["O", 0.5298, 0.3546, 0.9114], ["Al", 0.8776, 0.0543, 0.7695], ["Al", 0.9344, 0.584, 0.9406], ["Sm", 0.1357, 0.0908, 0.8701], ["Al", 0.6691, 0.6394, 0.6729], ["O", 0.3528, 0.9921, 0.9124], ["Al", 0.8597, 0.1282, 0.8849], ["O", 0.1099, 0.6643, 0.6927], ["O", 0.9647, 0.6138, 0.8626], ["Sm", 0.4887, 0.0482, 0.8761], ["O", 0.9352, 0.6957, 0.7971], ["O", 0.2776, 0.142, 0.7644], ["O", 0.4908, 0.3277, 0.8071], ["O", 0.2287, 0.8521, 0.9622], ["Al", 0.162, 0.0123, 0.6672], ["O", 0.4703, 0.4548, 0.9616], ["Al", 0.5534, 0.1168, 0.6781], ["Sm", 0.1858, 0.4731, 0.6874], ["O", 0.7214, 0.7698, 0.7027]]}, "structure_after_r2scan": {"lattice_angstrom": [[9.567, 5.524, 0.0], [-9.567, 5.524, 0.0], [0.0, 0.0, 45.721]], "sites_fractional": [["Ga", 0.9946, 0.4954, 0.6115], ["Ga", 0.1624, 0.8364, 0.6118], ["Ga", 0.9963, 0.0029, 0.6127], ["Ga", 0.1621, 0.3326, 0.6114], ["Ga", 0.3296, 0.6665, 0.6151], ["Ga", 0.3279, 0.1662, 0.6127], ["Ga", 0.5004, 0.4998, 0.6122], ["Ga", 0.6604, 0.8248, 0.6148], ["Ga", 0.4917, 0.9937, 0.6142], ["Ga", 0.6602, 0.3231, 0.6143], ["Ga", 0.8305, 0.6631, 0.6145], ["Ga", 0.8303, 0.1629, 0.6116], ["N", 0.1618, 0.6669, 0.6], ["N", 0.3304, 0.9997, 0.5989], ["N", 0.1633, 0.1666, 0.5979], ["N", 0.3321, 0.5023, 0.5999], ["N", 0.4959, 0.8304, 0.6003], ["N", 0.498, 0.3288, 0.5996], ["N", 0.6687, 0.6653, 0.5987], ["N", 0.8264, 0.9935, 0.5997], ["N", 0.6598, 0.158, 0.5993], ["N", 0.8252, 0.4943, 0.6], ["N", 0.9944, 0.8326, 0.6], ["N", 0.9954, 0.3323, 0.5974], ["Ga", 0.1667, 0.6668, 0.557], ["Ga", 0.3338, 0.0005, 0.5566], ["Ga", 0.1665, 0.1667, 0.5562], ["Ga", 0.3334, 0.501, 0.5571], ["Ga", 0.4998, 0.8332, 0.5575], ["Ga", 0.5001, 0.3326, 0.557], ["Ga", 0.6677, 0.6671, 0.5568], ["Ga", 0.8321, 0.9986, 0.557], ["Ga", 0.6654, 0.1653, 0.5569], ["Ga", 0.8314, 0.4993, 0.5571], ["Ga", 0.9986, 0.8331, 0.557], ["Ga", 0.9996, 0.3332, 0.5558], ["N", 0.0, 0.5, 0.5429], ["N", 0.1667, 0.8333, 0.5429], ["N", 0.0, 0.0, 0.5429], ["N", 0.1667, 0.3333, 0.5429], ["N", 0.3333, 0.6667, 0.5429], ["N", 0.3333, 0.1667, 0.5429], ["N", 0.5, 0.5, 0.5429], ["N", 0.6667, 0.8333, 0.5429], ["N", 0.5, 0.0, 0.5429], ["N", 0.6667, 0.3333, 0.5429], ["N", 0.8333, 0.6667, 0.5429], ["N", 0.8333, 0.1667, 0.5429], ["Ga", 0.0, 0.5, 0.5001], ["Ga", 0.1667, 0.8333, 0.5001], ["Ga", 0.0, 0.0, 0.5001], ["Ga", 0.1667, 0.3333, 0.5001], ["Ga", 0.3333, 0.6667, 0.5001], ["Ga", 0.3333, 0.1667, 0.5001], ["Ga", 0.5, 0.5, 0.5001], ["Ga", 0.6667, 0.8333, 0.5001], ["Ga", 0.5, 0.0, 0.5001], ["Ga", 0.6667, 0.3333, 0.5001], ["Ga", 0.8333, 0.6667, 0.5001], ["Ga", 0.8333, 0.1667, 0.5001], ["N", 0.1667, 0.6667, 0.4861], ["N", 0.3333, 1.0, 0.4861], ["N", 0.1667, 0.1667, 0.4861], ["N", 0.3333, 0.5, 0.4861], ["N", 0.5, 0.8333, 0.4861], ["N", 0.5, 0.3333, 0.4861], ["N", 0.6667, 0.6667, 0.4861], ["N", 0.8333, 1.0, 0.4861], ["N", 0.6667, 0.1667, 0.4861], ["N", 0.8333, 0.5, 0.4861], ["N", 0.0, 0.8333, 0.4861], ["N", 1.0, 0.3333, 0.4861], ["Ga", 0.1667, 0.6667, 0.4433], ["Ga", 0.3333, 1.0, 0.4433], ["Ga", 0.1667, 0.1667, 0.4433], ["Ga", 0.3333, 0.5, 0.4433], ["Ga", 0.5, 0.8333, 0.4433], ["Ga", 0.5, 0.3333, 0.4433], ["Ga", 0.6667, 0.6667, 0.4433], ["Ga", 0.8333, 1.0, 0.4433], ["Ga", 0.6667, 0.1667, 0.4433], ["Ga", 0.8333, 0.5, 0.4433], ["Ga", 0.0, 0.8333, 0.4433], ["Ga", 1.0, 0.3333, 0.4433], ["N", 0.0, 0.5, 0.4293], ["N", 0.1667, 0.8333, 0.4293], ["N", 0.0, 0.0, 0.4293], ["N", 0.1667, 0.3333, 0.4293], ["N", 0.3333, 0.6667, 0.4293], ["N", 0.3333, 0.1667, 0.4293], ["N", 0.5, 0.5, 0.4293], ["N", 0.6667, 0.8333, 0.4293], ["N", 0.5, 0.0, 0.4293], ["N", 0.6667, 0.3333, 0.4293], ["N", 0.8333, 0.6667, 0.4293], ["N", 0.8333, 0.1667, 0.4293], ["Ga", 0.0, 0.5, 0.3865], ["Ga", 0.1667, 0.8333, 0.3865], ["Ga", 0.0, 0.0, 0.3865], ["Ga", 0.1667, 0.3333, 0.3865], ["Ga", 0.3333, 0.6667, 0.3865], ["Ga", 0.3333, 0.1667, 0.3865], ["Ga", 0.5, 0.5, 0.3865], ["Ga", 0.6667, 0.8333, 0.3865], ["Ga", 0.5, 0.0, 0.3865], ["Ga", 0.6667, 0.3333, 0.3865], ["Ga", 0.8333, 0.6667, 0.3865], ["Ga", 0.8333, 0.1667, 0.3865], ["N", 0.1667, 0.6667, 0.3725], ["N", 0.3333, 1.0, 0.3725], ["N", 0.1667, 0.1667, 0.3725], ["N", 0.3333, 0.5, 0.3725], ["N", 0.5, 0.8333, 0.3725], ["N", 0.5, 0.3333, 0.3725], ["N", 0.6667, 0.6667, 0.3725], ["N", 0.8333, 1.0, 0.3725], ["N", 0.6667, 0.1667, 0.3725], ["N", 0.8333, 0.5, 0.3725], ["N", 0.0, 0.8333, 0.3725], ["N", 1.0, 0.3333, 0.3725], ["H", 0.3333, 1.0, 0.3501], ["H", 0.1667, 0.1667, 0.3501], ["H", 0.3333, 0.5, 0.3501], ["H", 0.5, 0.8333, 0.3501], ["H", 0.6667, 0.6667, 0.3501], ["H", 0.6667, 0.1667, 0.3501], ["H", 0.8333, 0.5, 0.3501], ["H", 0.0, 0.8333, 0.3501], ["H", 1.0, 0.3333, 0.3501], ["Ga", 0.0088, 0.5072, 0.0006], ["Ga", 0.1716, 0.8347, 0.0008], ["Ga", 0.002, 0.0044, 0.9999], ["Ga", 0.1701, 0.3352, 0.0018], ["Ga", 0.3354, 0.6654, 0.9991], ["Ga", 0.3386, 0.1693, 0.0029], ["Ga", 0.5025, 0.5026, 0.0019], ["Ga", 0.669, 0.8413, 0.9979], ["Ga", 0.5023, 0.9968, 0.001], ["Ga", 0.6718, 0.334, 0.0025], ["Ga", 0.8351, 0.666, 0.9995], ["Ga", 0.8385, 0.1722, 0.0002], ["N", 0.1749, 0.6713, 0.0151], ["N", 0.339, 0.0032, 0.0154], ["N", 0.1707, 0.1683, 0.0144], ["N", 0.3357, 0.5005, 0.0149], ["N", 0.5005, 0.8307, 0.0141], ["N", 0.5062, 0.3376, 0.0153], ["N", 0.6699, 0.6723, 0.0126], ["N", 0.8362, 0.0051, 0.0143], ["N", 0.6699, 0.1657, 0.0141], ["N", 0.8372, 0.5017, 0.0146], ["N", 0.0021, 0.8359, 0.013], ["N", 0.0046, 0.3375, 0.0145], ["Ga", 0.1684, 0.6675, 0.057], ["Ga", 0.3341, 0.9998, 0.0574], ["Ga", 0.1666, 0.1665, 0.0571], ["Ga", 0.3334, 0.5006, 0.0572], ["Ga", 0.4998, 0.8323, 0.0565], ["Ga", 0.5009, 0.3341, 0.0576], ["Ga", 0.6677, 0.6685, 0.0561], ["Ga", 0.8332, 0.0004, 0.0565], ["Ga", 0.6671, 0.1659, 0.057], ["Ga", 0.8344, 0.5009, 0.057], ["Ga", 0.0003, 0.8338, 0.0562], ["Ga", 0.0003, 0.334, 0.0569], ["N", 0.0, 0.5, 0.0708], ["N", 0.1667, 0.8333, 0.0708], ["N", 0.0, 0.0, 0.0708], ["N", 0.1667, 0.3333, 0.0708], ["N", 0.3333, 0.6667, 0.0708], ["N", 0.3333, 0.1667, 0.0708], ["N", 0.5, 0.5, 0.0708], ["N", 0.6667, 0.8333, 0.0708], ["N", 0.5, 0.0, 0.0708], ["N", 0.6667, 0.3333, 0.0708], ["N", 0.8333, 0.6667, 0.0708], ["N", 0.8333, 0.1667, 0.0708], ["Ga", 0.0, 0.5, 0.1136], ["Ga", 0.1667, 0.8333, 0.1136], ["Ga", 0.0, 0.0, 0.1136], ["Ga", 0.1667, 0.3333, 0.1136], ["Ga", 0.3333, 0.6667, 0.1136], ["Ga", 0.3333, 0.1667, 0.1136], ["Ga", 0.5, 0.5, 0.1136], ["Ga", 0.6667, 0.8333, 0.1136], ["Ga", 0.5, 0.0, 0.1136], ["Ga", 0.6667, 0.3333, 0.1136], ["Ga", 0.8333, 0.6667, 0.1136], ["Ga", 0.8333, 0.1667, 0.1136], ["N", 0.1667, 0.6667, 0.1276], ["N", 0.3333, 1.0, 0.1276], ["N", 0.1667, 0.1667, 0.1276], ["N", 0.3333, 0.5, 0.1276], ["N", 0.5, 0.8333, 0.1276], ["N", 0.5, 0.3333, 0.1276], ["N", 0.6667, 0.6667, 0.1276], ["N", 0.8333, 1.0, 0.1276], ["N", 0.6667, 0.1667, 0.1276], ["N", 0.8333, 0.5, 0.1276], ["N", 0.0, 0.8333, 0.1276], ["N", 1.0, 0.3333, 0.1276], ["Ga", 0.1667, 0.6667, 0.1704], ["Ga", 0.3333, 1.0, 0.1704], ["Ga", 0.1667, 0.1667, 0.1704], ["Ga", 0.3333, 0.5, 0.1704], ["Ga", 0.5, 0.8333, 0.1704], ["Ga", 0.5, 0.3333, 0.1704], ["Ga", 0.6667, 0.6667, 0.1704], ["Ga", 0.8333, 1.0, 0.1704], ["Ga", 0.6667, 0.1667, 0.1704], ["Ga", 0.8333, 0.5, 0.1704], ["Ga", 0.0, 0.8333, 0.1704], ["Ga", 1.0, 0.3333, 0.1704], ["N", 0.0, 0.5, 0.1844], ["N", 0.1667, 0.8333, 0.1844], ["N", 0.0, 0.0, 0.1844], ["N", 0.1667, 0.3333, 0.1844], ["N", 0.3333, 0.6667, 0.1844], ["N", 0.3333, 0.1667, 0.1844], ["N", 0.5, 0.5, 0.1844], ["N", 0.6667, 0.8333, 0.1844], ["N", 0.5, 0.0, 0.1844], ["N", 0.6667, 0.3333, 0.1844], ["N", 0.8333, 0.6667, 0.1844], ["N", 0.8333, 0.1667, 0.1844], ["Ga", 0.0, 0.5, 0.2272], ["Ga", 0.1667, 0.8333, 0.2272], ["Ga", 0.0, 0.0, 0.2272], ["Ga", 0.1667, 0.3333, 0.2272], ["Ga", 0.3333, 0.6667, 0.2272], ["Ga", 0.3333, 0.1667, 0.2272], ["Ga", 0.5, 0.5, 0.2272], ["Ga", 0.6667, 0.8333, 0.2272], ["Ga", 0.5, 0.0, 0.2272], ["Ga", 0.6667, 0.3333, 0.2272], ["Ga", 0.8333, 0.6667, 0.2272], ["Ga", 0.8333, 0.1667, 0.2272], ["N", 0.1667, 0.6667, 0.2412], ["N", 0.3333, 1.0, 0.2412], ["N", 0.1667, 0.1667, 0.2412], ["N", 0.3333, 0.5, 0.2412], ["N", 0.5, 0.8333, 0.2412], ["N", 0.5, 0.3333, 0.2412], ["N", 0.6667, 0.6667, 0.2412], ["N", 0.8333, 1.0, 0.2412], ["N", 0.6667, 0.1667, 0.2412], ["N", 0.8333, 0.5, 0.2412], ["N", 0.0, 0.8333, 0.2412], ["N", 1.0, 0.3333, 0.2412], ["H", 0.3333, 1.0, 0.2635], ["H", 0.1667, 0.1667, 0.2635], ["H", 0.3333, 0.5, 0.2635], ["H", 0.5, 0.8333, 0.2635], ["H", 0.6667, 0.6667, 0.2635], ["H", 0.6667, 0.1667, 0.2635], ["H", 0.8333, 0.5, 0.2635], ["H", 0.0, 0.8333, 0.2635], ["H", 1.0, 0.3333, 0.2635], ["O", 0.3523, 0.6168, 0.8537], ["O", 0.044, 0.1418, 0.7565], ["O", 0.4337, 0.0084, 0.7762], ["O", 0.6393, 0.6724, 0.9059], ["O", 0.7618, 0.9584, 0.9063], ["O", 0.6603, 0.081, 0.6973], ["Al", 0.0757, 0.1085, 0.7207], ["O", 0.6634, 0.1256, 0.9171], ["O", 0.347, 0.4742, 0.9072], ["O", 0.8379, 0.6586, 0.6565], ["Al", 0.3528, 0.015, 0.9487], ["O", 0.2122, 0.5644, 0.7359], ["O", 0.9324, 0.0677, 0.8551], ["O", 0.3103, 0.1582, 0.6526], ["Al", 0.0696, 0.7853, 0.8793], ["Al", 0.605, 0.7544, 0.777], ["Al", 0.7681, 0.7429, 0.7366], ["O", 0.4005, 0.5588, 0.7026], ["Al", 0.0104, 0.1921, 0.9455], ["O", 0.3062, 0.6841, 0.6551], ["O", 0.8336, 0.6557, 0.9592], ["O", 0.4939, 0.9861, 0.9603], ["Al", 0.0016, 0.681, 0.8275], ["O", 0.1645, 0.8652, 0.6532], ["O", 0.1324, 0.6251, 0.8194], ["Al", 0.5203, 0.4982, 0.897], ["O", 0.4872, 0.7458, 0.7492], ["Al", 0.9522, 0.4694, 0.8854], ["O", 0.6389, 0.2896, 0.8604], ["O", 0.8645, 0.6529, 0.7343], ["O", 0.5269, 0.609, 0.8028], ["O", 0.6616, 0.3256, 0.9614], ["Al", 0.2328, 0.469, 0.8774], ["O", 0.4663, 0.1797, 0.7011], ["O", 0.3455, 0.8474, 0.7075], ["O", 0.3659, 0.1577, 0.8517], ["O", 0.7024, 0.0609, 0.8589], ["Sm", 0.5493, 0.8189, 0.6965], ["O", 0.0139, 0.1808, 0.9084], ["O", 0.0297, 0.5478, 0.9624], ["O", 0.865, 0.2151, 0.9591], ["Al", 0.7607, 0.2741, 0.9374], ["Al", 0.9366, 0.5947, 0.6767], ["O", 0.6327, 0.1432, 0.8148], ["O", 0.624, 0.8913, 0.8022], ["Al", 0.2014, 0.2538, 0.7786], ["O", 0.9585, 0.4898, 0.7675], ["O", 0.1434, 0.3317, 0.6506], ["Al", 0.8378, 0.3213, 0.6699], ["Sm", 0.2712, 0.0308, 0.809], ["Al", 0.972, 0.6561, 0.7642], ["O", 0.3731, 0.173, 0.9625], ["O", 0.7911, 0.1448, 0.7523], ["O", 0.0187, 0.9071, 0.8922], ["O", 0.0211, 0.0355, 0.6529], ["Al", 0.6202, 0.8084, 0.8903], ["Al", 0.5107, 0.6238, 0.8394], ["O", 0.6374, 0.779, 0.6534], ["O", 0.3539, 0.416, 0.7623], ["O", 0.1117, 0.3497, 0.7972], ["O", 0.8803, 0.3627, 0.818], ["Sm", 0.2484, 0.7303, 0.9241], ["Al", 0.0416, 0.2144, 0.8263], ["Al", 0.8224, 0.1477, 0.715], ["Al", 0.7543, 0.9689, 0.8335], ["Al", 0.7241, 0.4797, 0.7223], ["Al", 0.5112, 0.3321, 0.9479], ["O", 0.1558, 0.3197, 0.8567], ["O", 0.8579, 0.1819, 0.6509], ["Al", 0.2774, 0.7264, 0.844], ["O", 0.5281, 0.5021, 0.6507], ["O", 0.2351, 0.7839, 0.8761], ["O", 0.9124, 0.0615, 0.7037], ["O", 0.947, 0.3014, 0.6966], ["O", 0.8771, 0.0934, 0.8069], ["Al", 0.0392, 0.4603, 0.7986], ["O", 0.8236, 0.4426, 0.6974], ["O", 0.8477, 0.4323, 0.9181], ["O", 0.9672, 0.4835, 0.6519], ["O", 0.3966, 0.8943, 0.8309], ["O", 0.4519, 0.9706, 0.6554], ["Al", 0.5191, 0.327, 0.8433], ["Al", 0.6158, 0.9602, 0.9343], ["Al", 0.0052, 0.1806, 0.6711], ["O", 0.3355, 0.6296, 0.9593], ["O", 0.1436, 0.0055, 0.7061], ["O", 0.8867, 0.2961, 0.8733], ["Al", 0.5319, 0.4607, 0.7768], ["O", 0.6253, 0.5102, 0.6986], ["Al", 0.522, 0.9729, 0.8029], ["O", 0.1007, 0.8569, 0.8404], ["O", 0.0294, 0.7065, 0.9156], ["O", 0.6797, 0.8786, 0.9591], ["O", 0.666, 0.2699, 0.6539], ["Al", 0.2001, 0.7111, 0.728], ["O", 0.5104, 0.4792, 0.8583], ["O", 0.9936, 0.035, 0.9604], ["O", 0.1436, 0.7864, 0.7535], ["O", 0.1588, 0.1564, 0.8145], ["O", 0.6259, 0.619, 0.7564], ["O", 0.7887, 0.8774, 0.7613], ["Sm", 0.8669, 0.8433, 0.9285], ["Sm", 0.3352, 0.0317, 0.7364], ["Al", 0.278, 0.8152, 0.6709], ["O", 0.1694, 0.2601, 0.6997], ["Al", 0.3727, 0.5653, 0.7412], ["O", 0.1699, 0.3327, 0.9602], ["Al", 0.3269, 0.4773, 0.9458], ["O", 0.6234, 0.3841, 0.752], ["O", 0.6457, 0.7928, 0.8526], ["Al", 0.7558, 0.2439, 0.844], ["Sm", 0.4071, 0.3473, 0.6867], ["O", 0.4931, 0.8399, 0.907], ["O", 0.127, 0.5197, 0.8958], ["Sm", 0.7268, 0.291, 0.7781], ["O", 0.5179, 0.3543, 0.9114], ["Al", 0.8696, 0.058, 0.77], ["Al", 0.9243, 0.5837, 0.9408], ["Sm", 0.1495, 0.1149, 0.8728], ["Al", 0.672, 0.6464, 0.6721], ["O", 0.3354, 0.9985, 0.9121], ["Al", 0.8607, 0.1245, 0.8848], ["O", 0.105, 0.6699, 0.6933], ["O", 0.9503, 0.6047, 0.8631], ["Sm", 0.4831, 0.0485, 0.8758], ["O", 0.9118, 0.6786, 0.7972], ["O", 0.2731, 0.1443, 0.7662], ["O", 0.5352, 0.3549, 0.8057], ["O", 0.2097, 0.8624, 0.9621], ["Al", 0.1582, 0.015, 0.6678], ["O", 0.4671, 0.4584, 0.9617], ["Al", 0.5506, 0.1256, 0.6773], ["Sm", 0.1753, 0.4844, 0.6871], ["O", 0.7221, 0.7715, 0.7026]]}, "definitions": "The barrier for holes is the channel's valence edge less the insulator's, and that for electrons is the insulator's conduction edge less the channel's. By our own rule, the glass's valence edge passes over one filled level for every 20 anions, which in oxides usually puts it 0.2 to 0.7 eV under the highest, and with nitrogen can put it further. Its conduction edge passes over up to as many empty levels that are spread over fewer than ten atoms.", "run_times": ["r²SCAN and HSE06 on the channel's crystal in our DFT code (4 atoms): 11 s on 16 vCPUs (Intel Xeon).", "melt, quench and vibrations of the glass with PET-MAD, 6 runs (115 atoms): 1,378 to 2,561 s each on 4 vCPUs (AMD EPYC).", "r²SCAN relaxation of the glass in our DFT code, 6 runs (115 atoms): 91 to 213 s each on 16 vCPUs (AMD EPYC, Intel Xeon).", "levels of the glass in our DFT code, once with HSE06 and twice with dielectric-dependent PBE0, 6 runs (115 atoms): 148 to 347 s each on 16 vCPUs (AMD EPYC, Intel Xeon).", "melt and quench of the insulator on the channel with PET-MAD, 10 runs (302 atoms): 1,147 to 1,619 s each on 16 vCPUs (AMD EPYC, Intel Xeon).", "r²SCAN relaxation of the stack in our DFT code, 10 runs (392 atoms): 365 to 788 s each on 16 vCPUs (AMD EPYC, Intel Xeon)."]}